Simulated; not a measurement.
{"formula": "C4H14Br4N2Sn", "space_group": "P2_1/c", "property": "effective masses", "method": {"name": "r²SCAN+rVV10 without spin–orbit coupling or phonons, as the bare bands' conductivity masses, averaged over each edge's carriers at 300 K", "program": "The DFT code and BoltzTraP2 26.3.1"}, "notes": ["A carrier's mass is the harmonic mean over directions.", "The distance to the next band is the least at one k-point, among the states within 0.1 eV of the edge.", "Spin–orbit coupling on its heavy atoms can change the masses markedly.", "Values are capped at 50 mₑ. A heavier mass is only rough, and the interpolation's noise can make it far too light.", "Coordinates of k are in the reciprocal axes of the conventional cell.", "The remaining notes are on the crystal's structure and ground state.", "In a crystal of molecules, the gap in r²SCAN+rVV10 was typically 35 to 45% narrower than by G₀W₀ in our tests."], "caution": "Some of these results are doubtful; see the notes after them.", "values": {"electron_mass_mₑ": 2.0, "electron_masses_by_direction_mₑ": {"at 16° from the normal to the ab plane": 1.3, "along b": 2.8, "at 16° from a": 2.9}, "electron_density_of_states_mass_mₑ": 3.0, "effective_density_of_conduction_states_at_300_K_per_cm3": 1.3e+20, "conduction_bottom_at": "near k = (0.21, 0.03, −0.51)", "distance_to_the_next_conduction_band_eV": 0.0, "hole_mass_mₑ": 9.1, "hole_masses_by_direction_mₑ": {"at 2° from c": 4.9, "along b": 9.0, "at 2° from the normal to the bc plane": "over 50"}, "hole_density_of_states_mass_mₑ": 9.1, "effective_density_of_valence_states_at_300_K_per_cm3": 6.9e+20, "valence_top_at": "zone-boundary point k = (0.5, 0, 0)", "distance_to_the_next_valence_band_eV": 0.0}, "structure": {"cell": {"a": 6.492, "b": 11.888, "c": 8.13, "beta": 95.46}, "sites": [["N", "4e", 0.2581, 0.078, 0.1687], ["H", "4e", 0.1204, 0.1115, 0.3878], ["H", "4e", 0.1809, 0.2497, 0.1702], ["H", "4e", 0.2163, 0.528, 0.8713], ["H", "4e", 0.3187, 0.2062, 0.0015], ["H", "4e", 0.3921, 0.0858, 0.4142], ["H", "4e", 0.3799, 0.0305, 0.1367], ["H", "4e", 0.4515, 0.22, 0.2022], ["Sn", "2a", 0, 0, 0], ["C", "4e", 0.2453, 0.0604, 0.3474], ["C", "4e", 0.305, 0.1966, 0.1332], ["Br", "4e", 0.1652, 0.6914, 0.5926], ["Br", "4e", 0.2518, 0.0124, 0.7686]], "relaxed_in": "r²SCAN+rVV10", "starting_structure": "a measured one from the Crystallography Open Database"}, "ground_state": {"method": "r²SCAN+rVV10", "program": "dft", "energy_above_hull_meV_per_atom": 106, "magnetic_order": "none"}, "notes_on_the_results": {"notes": ["Holes, whose edge lies at the zone-boundary point k = (0.5, 0, 0): 4.92 mₑ at 2° from c, 8.96 along b and 65 at 2° from the normal to the bc plane, with a harmonic mean of 9.09. Their density-of-states mass, with all bands and valleys, is 9.08 mₑ. At the edge's own wavevector, the next band lies 0.11 eV lower. Among the states within 0.1 eV of the edge, that vertical distance falls to zero."], "on_the_method": {"known_error": "We have no test on crystals of molecules or on bands as narrow as its holes', whose masses depend strongly on the functional, and whose real carriers often hop as small polarons."}}, "run_times": {"this_property": ["r²SCAN+rVV10 single point with band energies, 7 runs (50 atoms, 18 k-points): from 9 s (bands at 1 k-point) to 1.9 min (bands at 320 k-points) on 16 vCPUs, summing to 6.1 min.", "BoltzTraP2, band interpolation and Boltzmann transport (50 atoms, 8 bands, 502 irreducible k-points): 12 s on 4 vCPUs (AMD EPYC).", "Together these used 99 vCPU-minutes."]}}